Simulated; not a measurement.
{"formula": "TlAgNpSe3", "space_group": "Cmcm", "property": "Mössbauer parameters", "of": {"nucleus": "237Np"}, "method": {"name": "r²SCAN+rVV10", "program": "dft", "known_error": "In our tests its isomer shifts missed 6 measured ones by 6 mm/s on average, of a range of 92."}, "notes": ["The parameters are for atoms at rest. They are calculated with harder PAW data than usual. Velocities are for the γ ray of 59.54 keV. The coupling is eQVzz, for the ground level's tabulated quadrupole moment Q of +3886 mb (Stone, IAEA, INDC(NDS)-0833, 2021).", "The isomer shift is against NpAl₂, from the density at the nucleus by a straight line that is fitted to the measured shifts of 6 sites. So few sites, of which only one is in a metal, make the known error itself unsure. The one of Np(VI) was missed by 16 mm/s when it was left out of the fit. We haven't compared this nucleus's calculated couplings with measured ones.", "Spin–orbit coupling is left out, which can move the gradients at and beside Tl and Np. In our tests it moved some heavy elements' by next to nothing, and Bi's in Bi₂Se₃ by over half.", "The gradients are those of the magnetic state, whose order, uneven filling of the orbitals or slight distortion can give a site a gradient or an asymmetry that the structure's symmetry forbids.", "The remaining notes are on the crystal's structure and ground state.", "A partly filled 5f shell has several states in r²SCAN, and a calculation can end in one that is up to 0.1 eV per atom above the lowest, with another gap and another ranking of the magnetic orders.", "The ground state's moments on neptunium are the spins alone, without the orbital moments that spin–orbit coupling brings. The real moments on neptunium, and their order, may be quite different, or they may vanish.", "r²SCAN puts the filled 5f levels of neptunium too high and the empty ones too low, so the real gap may be much wider than r²SCAN's.", "r²SCAN+rVV10 can choose the wrong magnetic order, or give one to a crystal that really has none."], "structure": {"cell": {"a": 4.193, "b": 14.029, "c": 10.833}, "sites": [["Tl", "4c", 0, 0.2548, 0.25], ["Ag", "4c", 0, 0.5495, 0.25], ["Np", "4a", 0, 0, 0], ["Se", "4c", 0, 0.9323, 0.25], ["Se", "8f", 0, 0.3652, 0.5384]], "relaxed_in": "r²SCAN+rVV10", "starting_structure": "a calculated one from the Open Quantum Materials Database"}, "values": {"sites": {"Np": {"isomer_shift_mm_per_s": 3, "quadrupole_coupling_mm_per_s": null}}}, "ground_state": {"method": "r²SCAN+rVV10", "program": "dft", "energy_above_hull_meV_per_atom": 0, "magnetic_order": "antiferromagnetic"}, "notes_on_the_results": {"notes": ["At Np the calculation gives a quadrupole coupling eQVzz of +24.61 mm/s, from Vzz = +12.6 at 69° to its shortest bond (to Se) and η = 0.86, with Vzz in 10²¹ V/m².", "No quadrupole coupling is given as a value, since the f shell may be partly filled, and this calculation can't be relied on for which of its orbitals are filled.", "No hyperfine field is given, since at Np it usually comes mostly from the 5f electrons' orbital moment, which needs spin–orbit coupling."]}, "run_times": {"this_property": ["r²SCAN+rVV10 single point with electric field gradients, with its SCF unconverged (24 atoms, 96 k-points, spin-polarised, 800 eV cutoff): 51 min on 32 vCPUs (Intel Xeon).", "r²SCAN+rVV10 single point with electric field gradients (24 atoms, 96 k-points, spin-polarised, 800 eV cutoff): 32 min on 32 vCPUs (Intel Xeon).", "Together these used 44 vCPU-hours."]}}